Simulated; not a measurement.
{"formula": "Sc4ZnGa3", "space_group": "R-3m", "property": "plasma frequency and Fermi velocity", "method": {"name": "r²SCAN", "program": "The DFT code and BoltzTraP2 26.3.1", "known_error": "In our tests on 28 metals, its plasma frequencies missed the measured ones by 13% in the median and were mostly too high, most of all in the magnets Fe and FeSn, at 1.7 and 2.6 times the measured."}, "notes": ["BoltzTraP2 interpolated the bands from 1030 irreducible k-points. The sums over the Fermi surface are at 300 K, without spin–orbit coupling. The plasma frequency is Drude's, unscreened. All electrons are taken to have one mean free path λ, which isn't calculated. Correlations that make electrons heavier are left out."], "structure": {"cell": {"a": 4.714, "c": 23.124}, "sites": [["Sc", "6c", 0, 0, 0.1253], ["Sc", "6c", 0, 0, 0.3754], ["Zn", "3a", 0, 0, 0], ["Ga", "3b", 0, 0, 0.5], ["Ga", "6c", 0, 0, 0.2529]], "relaxed_in": "r²SCAN", "starting_structure": "a calculated one from the Alexandria database"}, "values": {"plasma_frequency_eV": 3.47, "rms_fermi_velocity_1e5_m_per_s": 4.43, "resistivity_times_mean_free_path_1e-16_ohm_m2": 20.9, "lowest_plasma_frequency_eV": 3.3, "highest_plasma_frequency_eV": 3.56, "resistivity_times_mean_free_path_along_best_axis_1e-16_ohm_m2": 19.8, "resistivity_times_mean_free_path_along_worst_axis_1e-16_ohm_m2": 23.4}, "ground_state": {"method": "r²SCAN", "program": "dft", "energy_above_hull_meV_per_atom": 31, "magnetic_order": "none"}, "notes_on_the_results": {"notes": ["The plasma frequency is 3.56 eV in the ab plane and 3.30 along c, with a root mean square of 3.47. On their own k-mesh, these sums have 0.44 states per eV and atom at the Fermi level.", "The resistivity times λ is 19.8 × 10⁻¹⁶ Ω m² in the ab plane and 23.4 along c, with a harmonic mean of 20.9."]}, "run_times": {"this_property": ["r²SCAN single point with band energies, 2 runs (8 atoms, 338 k-points): 10 s (bands at 58 k-points) and 25 s (bands at 144 k-points) on 4 vCPUs (AMD EPYC).", "r²SCAN single point with band energies, 5 runs (8 atoms, 338 k-points): from 11 s (bands at 396 k-points) to 21 s (bands at 1,030 k-points) on 16 vCPUs (AMD EPYC), summing to 74 s.", "BoltzTraP2, band interpolation and Boltzmann transport, 4 runs (8 atoms): from 6 s (7 bands, 144 irreducible k-points) to 13 s (7 bands, 1,030 irreducible k-points) on 4 vCPUs (AMD EPYC), summing to 35 s.", "Together these used 24 vCPU-minutes."]}}